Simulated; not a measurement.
{"material": "amorphous Sn₅₁Ge₂₉W₂₀ oxide", "nominal_atomic_percent": {"Ge": 9.06, "O": 68.75, "Sn": 15.94, "W": 6.25}, "how_its_cells_were_made": "The learned potential PET-MAD-S 1.6 cooled 6 melts of about 100 atoms (starting temperature 3500 to 4000 K) at 77 to 88 K/ps, with its pressure corrected to DFT's, to 45% of their starting temperature, and then to 300 K in a few ps. VASP, in r²SCAN+rVV10 without spin, then relaxed each glass's atoms and volume at 0 K. Springs kept the hot anions from pairing. So fast a quench leaves more disorder than a real glass has, and the composition may really crystallise or unmix.", "cell": "Number 3 of 6. One cell's values scatter about the glass's.", "atoms_in_the_cell": {"Ge": 9, "O": 71, "Sn": 16, "W": 7}, "structure": {"method": "A learned potential's quench, last relaxed in r²SCAN+rVV10 by our DFT code.", "cubic_cell_side_angstrom": 11.346, "positions_angstrom": {"Ge": [[2.88, 0.75, 0.67], [0.0, 3.43, 6.21], [8.42, 9.71, 2.77], [5.86, 4.34, 5.86], [10.58, 3.19, 9.17], [0.71, 6.84, 5.77], [1.8, 1.46, 4.66], [0.87, 8.43, 10.51], [4.91, 0.63, 4.72]], "O": [[2.6, 8.44, 10.64], [6.87, 4.28, 9.11], [4.93, 2.29, 9.68], [3.76, 6.53, 4.28], [1.43, 4.38, 5.71], [4.98, 6.82, 10.74], [4.79, 11.11, 8.96], [2.56, 0.9, 10.13], [3.53, 1.7, 4.99], [1.43, 5.06, 2.07], [9.41, 7.32, 2.58], [10.33, 2.42, 1.76], [6.99, 1.03, 8.16], [7.52, 11.02, 1.92], [5.28, 11.15, 6.24], [1.29, 0.07, 0.99], [6.45, 9.24, 7.91], [2.72, 11.04, 7.62], [6.54, 1.37, 4.85], [9.97, 0.32, 11.07], [3.89, 4.82, 2.36], [3.21, 9.06, 5.99], [8.26, 3.29, 11.21], [5.92, 4.37, 0.52], [7.23, 6.88, 8.99], [1.57, 11.08, 4.57], [0.28, 8.61, 5.85], [6.89, 0.9, 11.07], [4.2, 7.85, 8.06], [7.12, 8.7, 3.44], [0.61, 1.82, 5.93], [2.12, 6.56, 6.82], [4.42, 5.11, 6.67], [10.74, 6.24, 6.7], [0.51, 9.85, 9.6], [7.92, 10.41, 6.15], [9.71, 3.9, 5.98], [3.1, 2.49, 7.66], [0.43, 3.76, 7.97], [5.79, 7.81, 5.65], [2.72, 7.6, 1.89], [8.99, 1.45, 6.21], [5.36, 3.83, 4.33], [6.75, 3.12, 6.76], [9.62, 10.05, 3.96], [7.03, 9.2, 10.59], [8.28, 4.24, 2.43], [7.88, 6.59, 0.45], [2.95, 5.1, 9.2], [8.98, 2.64, 8.63], [0.05, 1.51, 9.3], [10.21, 5.46, 0.79], [1.34, 2.47, 3.36], [0.77, 7.09, 9.32], [1.9, 2.53, 0.4], [10.88, 10.69, 7.03], [9.56, 5.07, 8.82], [1.06, 6.75, 4.08], [6.5, 2.31, 2.27], [9.21, 8.42, 7.7], [4.34, 11.14, 0.48], [4.96, 11.04, 3.29], [9.02, 9.24, 1.13], [9.43, 7.85, 10.13], [6.65, 6.03, 3.4], [11.33, 7.92, 0.59], [7.2, 5.55, 6.04], [10.86, 3.42, 10.86], [8.68, 10.45, 9.26], [8.77, 7.62, 5.23], [3.76, 1.8, 1.89]], "Sn": [[3.4, 6.94, 9.68], [5.66, 0.7, 1.68], [8.31, 4.28, 7.41], [6.54, 5.69, 10.56], [4.48, 9.83, 7.48], [6.02, 4.21, 2.47], [7.03, 2.35, 9.72], [2.53, 4.42, 7.42], [0.12, 1.55, 0.26], [10.32, 6.88, 8.56], [9.64, 9.4, 5.89], [3.94, 7.13, 6.14], [10.52, 11.12, 9.01], [2.52, 3.38, 2.07], [1.48, 10.21, 6.31], [8.2, 10.76, 11.3]], "W": [[7.13, 7.26, 4.58], [9.38, 3.82, 1.12], [3.73, 1.24, 8.87], [7.42, 0.82, 6.39], [9.55, 7.24, 0.86], [2.52, 6.29, 2.94], [7.69, 8.63, 9.01]]}}, "density": {"method": "The volume that VASP's r²SCAN+rVV10 gave after the learned potential's quench.", "known_error": "It was 4% from the measured density (root mean square) in 45 oxide glasses and dense films.", "g_per_cm3": 5.66}, "thermal_conductivity": {"method": "Calculated by the harmonic theory of Allen and Feldman, in r²SCAN+rVV10 without spin, by our plane-wave PAW DFT code. That relaxed the cell's atoms again at its volume, to 0.003 eV/Å, and found its force constants by perturbation theory, at 500 eV and Γ. They were interpolated to 4×4×4 wavevectors, with the long-ranged forces of the Born charges. A mode's diffusivity sums its couplings to the others by the heat flux, and we gave that sum's delta function a Gaussian's standard deviation of 1.1 meV, which is four spacings of the lower half of the modes. The modes have Bose–Einstein statistics, and the structure is frozen at every temperature. Anharmonicity, the long free paths of sound waves, any electrons' heat and a film's interfaces are left out.", "known_error": "It usually reads low, and it failed its check on films. For about 55 bulk oxide glasses at room temperature, it gave a median 0.8 of the measured value, and 0.65 to 1.1 for eight in ten. About a quarter of those were measured as diffusivities, which we multiplied by our own heat capacities. For 19 oxide and nitride films the median was 0.8 too, but that range was 0.5 to 1.6, and it predicted the changes between one laboratory's films no better than assuming none. In–Zn and In–Ga–Zn oxides read 0.45 to 0.75, and no oxide of Hf or Zr could be checked. Other temperatures are nearly unchecked, and the cold values can be much lower still, as Si₃N₄'s was at 100 K.", "at_300_k_w_per_m_k": 0.544, "along_x_y_and_z_at_300_k_w_per_m_k": [0.561, 0.561, 0.51], "by_temperature_w_per_m_k": {"100 K": 0.318, "150 K": 0.409, "200 K": 0.469, "250 K": 0.512, "300 K": 0.544, "400 K": 0.586, "500 K": 0.611, "600 K": 0.626}}, "dielectric_response": {"method": "Perturbation theory in r²SCAN+rVV10 by our DFT code, on a shifted 2×2×2 mesh, with the ions' part from the harmonic modes at Γ. One soft mode can dominate that part in a cell.", "known_error": "These weren't themselves checked against measurements. In 356 oxide cells both constants were a median 2% above those of a method in VASP, whose static constant erred by about 25% against measured oxides. That one was 1.6 to 1.8 times too high for five of nine films with much La or Zr, and only 0.4 to 0.6 of the four highest measured constants, those of Nb₂O₅, SrTa₂O₆, LaLuO₃ and a bismuth borate.", "electronic_dielectric_constant": 3.63, "static_dielectric_constant": 11.8, "mean_born_charges_e": {"Ge": 3.49, "O": -1.89, "Sn": 4.13, "W": 5.21}}, "run_times": ["r²SCAN+rVV10 relaxation, perturbation theory with a field and Allen–Feldman sums in our DFT code (103 atoms): 573 s on 16 vCPUs (AMD EPYC)."]}